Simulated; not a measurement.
{"formula": "Hf3ZrS8", "space_group": "R-3m", "property": "point defect", "of": {"defect": "N on S's site", "site": ["S", "18h", 0.1653, 0.8347, 0.0868]}, "method": {"name": "r²SCAN+rVV10 supercell at one k-point, searched from several starting structures in PBEsol, corrected for its size, and set against HSE06's band edges", "program": "VASP 6.6.1, with our DFT code for the band edges and the permittivity, and pydefect 0.10.1 for the correction", "known_error": "Twenty-four acceptors' levels were 0.26 eV from measured ones on average, and mostly too deep; formation energies were 0.5 eV off for Schottky and Frenkel pairs, nearly all in halides, and a like calculation of neutral oxygen vacancies was 0.8 eV off."}, "notes": ["N₂ is taken as no richer than at 1000 K and 1 bar, and all else is at 0 K.", "Only the nearest neighbours are listed, so longer bonds may be left out.", "The remaining notes are on the crystal's structure and ground state.", "The gap in r²SCAN+rVV10 is typically 20 to 30% too narrow, by our tests."], "caution": "Some of these results are doubtful; see the notes after them.", "structure": {"cell": {"a": 7.289, "c": 18.011}, "sites": [["Hf", "9d", 0.5, 0, 0.5], ["Zr", "3b", 0, 0, 0.5], ["S", "6c", 0, 0, 0.2463], ["S", "18h", 0.1653, 0.8347, 0.0868]], "relaxed_in": "r²SCAN+rVV10", "starting_structure": "a calculated one from the Alexandria database"}, "values": {"host_band_gap_eV": 1.7, "stable_charges": [0, -1], "transition_levels": [{"charges": "0/-1", "above_valence_band_eV": 0.03, "below_conduction_band_eV": 1.67, "kind": "shallow acceptor"}], "formation_energy_with_fermi_level_at_valence_band_top_eV": {"+1": 2.06, "0": 2.01, "-1": 2.04}, "formation_energy_with_fermi_level_in_mid_gap_eV": 1.19, "growth_for_these_energies": {"favours_the_defect": "most", "chemical_potentials_from_elements_at_0_K_eV": {"N": -1.03, "S": -0.88}, "in_equilibrium_with": ["the phases into which the crystal would decompose, in its place", "N₂ gas at 1000 K and 1 bar", "solid HfS₂ from the Materials Project", "solid Hf₂N₂S (structure by analogy)"]}}, "ground_state": {"method": "r²SCAN+rVV10", "program": "our DFT code", "energy_above_hull_meV_per_atom": 8, "magnetic_order": "none"}, "notes_on_the_results": {"notes": ["Charges from +1 to −1 were calculated, in a supercell of 48 atoms whose images lie 10.3 Å apart. There, at one mean-value k-point, away from Γ, VASP relaxed ten defect structures with PBEsol, and then, with r²SCAN+rVV10, the best at each charge that the defect held. A relaxation stops, often at its first step in the second functional, once it is predicted to gain under 4 meV more in the first or 8 meV in the second, and that gain is counted. One that runs out of steps may have up to 50 meV left. The size correction (after Kumagai and Oba) uses a static permittivity of 5 to 38 by axis. Of two sites it is on the one that is lowest at a charge of −1, by 0.03 eV in PBEsol. Its other charges were started only there, and on another site its levels may differ.", "Aligned by the mean electrostatic potential, HSE06's valence-band top lies 0.31 eV below r²SCAN+rVV10's, and its conduction-band bottom 0.18 eV above r²SCAN+rVV10's, whose gap is 1.21 eV with the supercell's settings. These values leave out spin–orbit coupling, which hardly changes the ground state's gap. Unless it is said below, a deep level stays put while those edges move, so its depth changes by that edge's shift.", "The level (0/−1) is shallow: no deeper state of its hole was found by a search that began in PBEsol, and a hydrogen-like model with a calculated band mass of 0.79 free-electron masses binds it by roughly 0.029 eV. No positive state was found to be stable in the gap (though the crossing (+1/−1) lies only 0.01 eV inside the valence band).", "At a charge of −1, it has 2 Hf at 2.04 Å and 1 Zr at 2.05 Å, where S had 2 Hf at 2.54 Å and 1 Zr at 2.56 Å, and lies 0.7 Å off the site.", "At a charge of +1 it or the atoms near it can rearrange, but the best such structure that was found misses being stable by 0.05 eV where it comes nearest: it has 1 S at 1.85 Å, 2 Hf at 2.11 Å and 1 Zr at 2.44 Å, where S had 2 Hf at 2.54 Å and 1 Zr at 2.56 Å, and lies 1.4 Å off the site.", "These energies put the crystal 8 meV per atom above its competing phases of other formulas, which is within the functional's error, so it is taken as level with them, which narrows the chemical potentials' range or fixes them."]}, "run_times": {"this_property": ["Our DFT code, r²SCAN single point, 2 runs (12 atoms): 9 s (50 k-points) and 12 s (5×5×5 k-mesh) on 4 vCPUs (AMD EPYC).", "Our DFT code, r²SCAN single point with band energies, 2 runs (12 atoms, 50 k-points): 11 s (bands at 11 k-points) and 16 s (bands at 33 k-points) on 4 vCPUs (AMD EPYC).", "Our DFT code, HSE06 single point with band energies (12 atoms, 4×4×4 k-mesh, bands at 1 k-point): 67 s on 16 vCPUs (AMD EPYC).", "Our DFT code, r²SCAN single point with band energies (12 atoms, 4×4×4 k-mesh, bands at 4 k-points): 7 s on 4 vCPUs (AMD EPYC).", "Our DFT code, r²SCAN DFPT Γ-point phonons, permittivity and Born charges with their ground state (12 atoms, 108 k-points, 6×6×6 k-mesh for the density and further k-points of its own for the field's response): 78 s on 16 vCPUs (AMD EPYC).", "pydefect, finite-size charge corrections, 14 runs: 2 to 3 s each on 4 vCPUs (AMD EPYC), summing to 34 s.", "Its runs, timed or not, include those on the perfect crystal, and any on an element, but not those behind its hull of competing phases."]}}